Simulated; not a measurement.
{"formula": "Ga2TiO5", "space_group": "Cmcm", "property": "band gap under pressure", "method": {"name": "r²SCAN, from cells of slightly less and more volume with the shape and atoms relaxed, at 0 K", "program": "dft", "known_error": "In our tests of r²SCAN on nine mostly stiff crystals without moments, the gap's dE/d ln V was on average 1.0 eV from the measured one and its dE/dP 7 meV per GPa, though a soft crystal's error per GPa can be many times that."}, "notes": ["The remaining notes are on the crystal's structure and ground state.", "In a wide-gap oxide of Ti, V, Nb, Ta, Mo or W, the gap in r²SCAN is typically 0 to 15% below the measured edge of absorption, by our tests."], "caution": "Some of these results are doubtful; see the notes after them.", "values": {"gap_slope_with_pressure_meV_per_GPa": 17.1, "gap_slope_with_log_volume_eV": -3.08, "least_direct_gap_slope_with_log_volume_eV": null, "hydrostatic_bulk_modulus_GPa": 181}, "structure": {"cell": {"a": 3.618, "b": 9.808, "c": 9.999}, "sites": [["Ga", "8f", 0, 0.1375, 0.0577], ["Ti", "4c", 0, 0.8217, 0.25], ["O", "4c", 0, 0.2507, 0.25], ["O", "8f", 0, 0.0459, 0.6186], ["O", "8f", 0, 0.3076, 0.5751]], "relaxed_in": "r²SCAN", "starting_structure": "a calculated one from the Materials Project"}, "ground_state": {"method": "r²SCAN", "program": "dft", "energy_above_hull_meV_per_atom": 43, "band_gap_eV": 3.39, "magnetic_order": "none"}, "notes_on_the_results": {"notes": ["With 2% less and more volume (steps of 0.02 in ln V), and the shape and atoms relaxed, the pressure changes by +3.87 and −3.36 GPa, which is a bulk modulus of 181 GPa. Each 1% of volume changes a by 0.03%, b by 0.42% and c by 0.55%.", "The r²SCAN gap changes by +66 meV when squeezed and by −58 meV when stretched, so dE/d ln V is −3.08 eV and dE/dP is 17.1 meV per GPa.", "The least direct gap changes by +42 meV when squeezed and by −62 meV when stretched. Those make no single slope. The squeezed side alone gives a dE/d ln V of −2.09 eV and the stretched side −3.10, and neither counts as a result."]}, "run_times": {"this_property": ["r²SCAN relaxation in a fixed cell, 8 runs (16 atoms, 240 k-points): from 8 s (2 steps) to 18 s (6 steps) on 16 vCPUs (AMD EPYC), summing to 1.7 min.", "r²SCAN single point with band energies, 3 runs (16 atoms): from 10 s (81 k-points, bands at 30 k-points) to 12 s (80 k-points, bands at 30 k-points) on 4 vCPUs (AMD EPYC), summing to 34 s.", "Together these used 30 vCPU-minutes."]}}